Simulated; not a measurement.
{"formula": "Mg3Al14O24", "space_group": "Cm", "property": "Bader charges", "method": {"name": "r²SCAN, with Bader's analysis of the density", "program": "our DFT code", "known_error": "In our tests on over 100 crystals, our DFT code's and VASP's mean charges of an element differed by 0.01 e in the median, and by about 0.3 e at most, in perchlorates, where our DFT code's match a calculation with all the electrons."}, "notes": ["Sites are numbered by element in the order of the structure's list, and are given only where an element's atoms differ by 0.05 e or more.", "A Bader charge is not an oxidation state: in a salt it's usually smaller, and in an alloy it also counts how the atoms share the space.", "Our own script averages the atoms' charges, and gives any maximum of the density on a bond between two like atoms of a non-metal or metalloid to those atoms.", "The remaining notes are on the crystal's structure and ground state.", "The gap in r²SCAN is typically 20 to 30% too narrow, by our tests."], "structure": {"cell": {"a": 18.573, "b": 5.679, "c": 8.018, "beta": 114.62}, "sites": [["Mg", "2a", 0, 0, 0], ["Mg", "2a", 0.1724, 0, 0.4174], ["Mg", "2a", 0.5066, 0, 0.7549], ["Al", "2a", 0.0912, 0, 0.7106], ["Al", "2a", 0.3333, 0, 0.3383], ["Al", "2a", 0.4167, 0, 0.0467], ["Al", "2a", 0.588, 0, 0.2075], ["Al", "2a", 0.668, 0, 0.6719], ["Al", "2a", 0.752, 0, 0.3736], ["Al", "2a", 0.8395, 0, 0.0851], ["Al", "2a", 0.9195, 0, 0.5448], ["Al", "4b", 0.0039, 0.2481, 0.3804], ["Al", "4b", 0.1731, 0.2453, 0.0374], ["Al", "4b", 0.3337, 0.2419, 0.723], ["O", "2a", 0.0772, 0, 0.4618], ["O", "2a", 0.0963, 0, 0.9531], ["O", "2a", 0.2467, 0, 0.1357], ["O", "2a", 0.2668, 0, 0.6332], ["O", "2a", 0.4134, 0, 0.8077], ["O", "2a", 0.4235, 0, 0.299], ["O", "2a", 0.5816, 0, 0.4525], ["O", "2a", 0.5979, 0, 0.9872], ["O", "2a", 0.7517, 0, 0.1264], ["O", "2a", 0.7556, 0, 0.6236], ["O", "2a", 0.9064, 0, 0.7604], ["O", "2a", 0.9242, 0, 0.3048], ["O", "4b", 0.0005, 0.2215, 0.6081], ["O", "4b", 0.0051, 0.2799, 0.1509], ["O", "4b", 0.1614, 0.2519, 0.7936], ["O", "4b", 0.171, 0.2807, 0.2789], ["O", "4b", 0.3358, 0.2706, 0.4615], ["O", "4b", 0.3471, 0.2528, 0.9653]], "relaxed_in": "r²SCAN", "starting_structure": "a calculated one from the Materials Project"}, "values": {"mean_charges_e": {"Mg": 1.75, "Al": 2.58, "O": -1.73}, "charges_of_unlike_sites_e": {"O1": -1.73, "O2": -1.73, "O3": -1.7, "O4": -1.69, "O5": -1.73, "O6": -1.74, "O7": -1.74, "O8": -1.73, "O9": -1.74, "O10": -1.74, "O11": -1.73, "O12": -1.74, "O13": -1.73, "O14": -1.73, "O15": -1.71, "O16": -1.73, "O17": -1.73, "O18": -1.71}, "mean_basin_volumes_Å3": {"Mg": 5.0, "Al": 3.3, "O": 13.5}}, "ground_state": {"method": "r²SCAN", "program": "our DFT code", "energy_above_hull_meV_per_atom": 21, "magnetic_order": "none"}, "run_times": {"this_property": ["Our DFT code, r²SCAN single point with Bader charges (41 atoms, 120 k-points): 21 s on 16 vCPUs (AMD EPYC)."]}}